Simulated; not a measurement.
{"formula": "KScF4", "space_group": "C2/m", "property": "relaxed structure and formation energy", "method": {"name": "r²SCAN", "program": "dft", "known_error": "On oxides and halides in our tests, it missed measured formation enthalpies by 0.07 eV per atom and volumes by 1% on average. Its competing phases and elements may have used any of our builds. Put on one zero, their energies agreed within 0.13 meV per atom in nine of ten, but about one magnetic run in fifty ended in another state."}, "notes": ["The hull is built from a list of measured and predicted phases of these elements, in the same method. Most of those were relaxed by a learned potential and then loosely by DFT, which in a few left the potential's cell as it was.", "In our tests the cohesive energies of 22 transition metals missed by 0.4 eV per atom on average, and a compound carries its elements' errors in proportion.", "A label such as K1 counts that element's sites, in the structure's order.", "The formation energy is relative to bcc K, hcp Sc (ferromagnetic in r²SCAN, unlike the real metal; the moments lower that metal by about 40 meV per Sc atom) and F₂ molecules.", "The gap of a halide in r²SCAN is typically 25 to 35% too narrow, by our tests."], "caution": "Some of these results are doubtful; see the notes after them.", "structure": {"cell": {"a": 15.524, "b": 4.08, "c": 13.325, "beta": 108.08}, "sites": [["K", "4i", 0.2446, 0, 0.1357], ["K", "4i", 0.3623, 0, 0.6357], ["Sc", "4i", 0.0268, 0, 0.8603], ["Sc", "4i", 0.1215, 0, 0.6144], ["F", "2a", 0, 0, 0], ["F", "2c", 0, 0, 0.5], ["F", "4i", 0.0449, 0, 0.7158], ["F", "4i", 0.1041, 0, 0.2175], ["F", "4i", 0.1606, 0, 0.929], ["F", "4i", 0.1794, 0, 0.504], ["F", "4i", 0.2344, 0, 0.7326], ["F", "4i", 0.3813, 0, 0.3815], ["F", "4i", 0.4715, 0, 0.1441]], "relaxed_in": "r²SCAN", "before_relaxation": {"source": "a measured one from the Crystallography Open Database", "space_group": "C2/m", "cell": {"a": 15.696, "b": 4.044, "c": 13.273, "beta": 107.81}, "sites": [["K", "4i", 0.2434, 0, 0.1355], ["K", "4i", 0.3605, 0, 0.6356], ["Sc", "4i", 0.0269, 0, 0.8614], ["Sc", "4i", 0.1178, 0, 0.6134], ["F", "2a", 0, 0, 0], ["F", "2c", 0, 0, 0.5], ["F", "4i", 0.0451, 0, 0.717], ["F", "4i", 0.1018, 0, 0.2152], ["F", "4i", 0.1583, 0, 0.93], ["F", "4i", 0.176, 0, 0.5037], ["F", "4i", 0.2298, 0, 0.729], ["F", "4i", 0.3855, 0, 0.3839], ["F", "4i", 0.4716, 0, 0.1424]]}}, "values": {"formation_energy_eV_per_atom": -3.89, "energy_above_hull_meV_per_atom": 11, "cohesive_energy_eV_per_atom": 5.29, "band_gap_eV": 6.93, "gap_is_direct": true, "least_direct_gap_eV": 6.93, "density_g_per_cm3": 2.65, "volume_Å3_per_atom": 16.71, "magnetic_order": "none", "dimensions_of_bonding": 3, "is_polar": false, "nearest_neighbours_Å": {"Sc–F": 1.95, "K–F": 2.64}, "neighbours": {"K1": "6 F at 2.64 to 2.80 Å [distorted KF₆ trigonal prism; 1 more F at 3.30 Å]", "K2": "9 F (6 at 2.68 to 2.84 and 3 at 3.25 to 3.38 Å) [1 more F at 3.49 Å]", "Sc1 and Sc2": "6 F at 1.95 to 2.06 Å [ScF₆ octahedron, angles 84 to 96°]", "F1, F2 and F8": "2 Sc at 2.02 to 2.04 Å (176 to 180° apart)", "F3": "2 Sc at 2.03 and 2.06 Å (154° apart) and 2 K at 3.38 Å", "F4, F5, F6 and F7": "1 Sc at 1.95 to 1.99 Å and 3 K at 2.64 to 2.84 Å", "F9": "2 Sc at 2.04 Å (176° apart) and 1 K at 3.25 Å"}, "shortest_distances_of_other_pairs_Å": {"K–Sc": 3.66, "Sc–Sc": 3.99}, "lowest_mixture_of_other_formulas": [{"formula": "KSc2F7", "space_group": "Cmmm", "share_of_atoms": 0.556, "formation_energy_eV_per_atom": -4.063, "structure_is_from": "the Materials Project"}, {"formula": "K2ScF5", "space_group": "C2/m", "share_of_atoms": 0.444, "formation_energy_eV_per_atom": -3.699, "structure_is_by_analogy": true}], "energy_above_that_mixture_meV_per_atom": 11}, "measured": ["Measured at 293 K: a = 15.696 Å, b = 4.044 Å, c = 13.273 Å and β = 107.81° (Champarnaud-Mesjard and Frit, European Journal of Solid State Inorganic Chemistry 29, 161, 1992; COD 4032447). The relaxed volume is the same. In the measured cell, the relaxed fractional coordinates put every atom within 0.08 Å of its measured place.", "Measured: volume 16.71 Å³/atom (293 K, diffraction)."], "notes_on_the_results": {"notes": ["A learned potential took the relaxation's first steps, and DFT finished it. Its relaxation looked for no distortion of lower symmetry, except any that an order of spins or orbitals brings. A separate calculation of its harmonic phonons, in the same method, gave an imaginary mode. That may mean that the crystal would distort at 0 K. These values are for the structure as given.", "Through its 6 F, each Sc shares corners with 4 Sc (Sc–F–Sc 154 to 180°). That count leaves out K.", "Another structure of this formula, one built by analogy with a form of RbScF₄, in space group Cmcm, lies 4 meV per atom below the crystal, which counts as a tie, and has nearly the same volume.", "The relaxed crystal is itself among the listed phases, one from the Materials Project, and the Materials Project or the COD lists a sample in its space group.", "No moments survive from a start with parallel spins.", "The band gap is direct, at Γ. The valence bands are as high at a point near k = (0.98, 0.45, 0.03), to within 0.01 eV. Here k is in the reciprocal axes of the conventional cell."]}, "run_times": {"relaxation_and_ground_state": ["r²SCAN single point, 2 runs (24 atoms): 13 s (36 k-points, spin-polarised) and 13 s (120 k-points) on 16 vCPUs (AMD EPYC).", "r²SCAN relaxation (24 atoms, 36 k-points, 4 steps): 10 s on 16 vCPUs (AMD EPYC).", "r²SCAN single point with band energies, 3 runs (24 atoms, 36 k-points): from 8 s (bands at 25 k-points) to 13 s (bands at 70 k-points) on 16 vCPUs (AMD EPYC), summing to 29 s.", "Together these used 17 vCPU-minutes."]}}